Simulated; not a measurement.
{"formula": "ScCrAs2", "space_group": "R-3m", "property": "Bader charges", "method": {"name": "r²SCAN, with Bader's analysis of the density", "program": "our DFT code", "known_error": "In our tests on over 100 crystals, our DFT code's and VASP's mean charges of an element differed by 0.01 e in the median, and by about 0.3 e at most, in perchlorates, where our DFT code's match a calculation with all the electrons."}, "notes": ["A Bader charge is not an oxidation state: in a salt it's usually smaller, and in an alloy it also counts how the atoms share the space.", "Our own script averages the atoms' charges, and gives any maximum of the density on a bond between two like atoms of a non-metal or metalloid to those atoms.", "Electrons between the atoms, as in an electride, count as an atom's unless the density has a maximum there.", "The remaining notes are on the crystal's structure and ground state.", "r²SCAN puts the magnetic metals Cr, Fe and Co too low in energy beside many of their compounds, so one that has been made can seem unstable, most of all where that element is among its competing phases.", "r²SCAN can give a metal moments that are too large, or that the real one lacks, and can choose the wrong order."], "values": {"mean_charges_e": {"Sc": 1.65, "Cr": 1.06, "As": -1.35}, "mean_basin_volumes_Å3": {"Sc": 11.0, "Cr": 11.3, "As": 25.8}}, "structure": {"cell": {"a": 3.796, "c": 17.776}, "sites": [["Sc", "3a", 0, 0, 0], ["Cr", "3b", 0, 0, 0.5], ["As", "6c", 0, 0, 0.2424]], "relaxed_in": "r²SCAN", "starting_structure": "a calculated one from the Alexandria database"}, "ground_state": {"method": "r²SCAN", "program": "our DFT code", "energy_above_hull_meV_per_atom": 62, "magnetic_order": "ferromagnetic"}, "run_times": {"this_property": ["Our DFT code, r²SCAN single point with Bader charges (4 atoms, 3,136 k-points, spin-polarised): 13 s on 16 vCPUs (AMD EPYC)."]}}